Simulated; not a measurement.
{"material": "amorphous SrTiO₃ on monolayer WS₂", "family": "amorphous insulators on monolayer channels", "design": {"channel": "WS2", "host": "Ti", "guest": "Sr", "share": 0.5, "nitrogen": 0}, "what": "band alignment of amorphous SrTiO₃ and monolayer WS₂, as the mean of 16 stacks", "method": "A stack is periodic, with one perfect trigonal prismatic sheet of 12 formula units between the two faces of a film of the insulator. The film was melted and quenched alone by the learned potential PET-MAD, with every mass set to 25 u, and four hydrogens on each face, which extra anions balance (two H₂O in an oxide). Restraints kept it within 21 Å, the anions apart, and each hydrogen on an anion near its face. That potential, with D3's dispersion, laid the sheet on the film and set the stack's height. Then r²SCAN+rVV10 relaxed its atoms for up to about eight steps at Γ, and r²SCAN at one other k-point lined up the sheet and the film's middle by the potentials at their atoms. The insulator's edges are medians over 6 cells of the glass alone, which PET-MAD quenched and r²SCAN relaxed. They are from PBE0 with 1/ε∞ of exact exchange, in one snapshot of PET-MAD's zero-point and 300 K vibrations. The sheet is cut from the 2H crystal, as r²SCAN+rVV10 relaxes that. Its edges are the free sheet's in HSE06, each moved as spin–orbit coupling moves r²SCAN's. The code is our DFT code, but for the crystal, the spin–orbit shifts and the glass's ε∞, which are VASP's. The optical permittivity is from r²SCAN in VASP.", "check_against_measurements": {"summary": "This method failed its check, against 20 barriers for holes by photoemission on MoS₂ and WS₂ of one or more layers. A change of insulator was 1.31 eV off (root mean square), where 0.5 was allowed and predicting no change gives 1.28. The values were 1.0 eV off, and the worst, one each of TiO₂ and ZnO, 2.5 eV. Three changes of channel on silica were 0.95 eV off, against 0.57. Six conduction edges by internal photoemission were from 0.4 eV too low to 1.4 eV too high. These figures are from before hydrogen was tethered to the anions in the melt. The channel's gap, which the barrier for electrons subtracts, is unchecked, as are the density, the permittivity and the bonds.", "properties": {}}, "caveats": ["The barriers rest on the dipoles of the film's faces, which the potential and the assumed amount of hydrogen set, and the standard errors leave that out. The potential feels no long-range field, and nothing keeps a film unpolarised. So a stack's barriers are for the film's middle, between faces whose own can differ by 2 eV. An insulator that is grown on a sheet may meet it quite differently, and its screening of the sheet's gap isn't included.", "A stack has a gap if r²SCAN gives it over 0.3 eV at its one k-point. The others are averaged in, and the mean is unsound if they are the majority.", "By our own rule, a cell is partly crystallised if its cations' strongest Bragg peak is over half a perfect crystal's. Glassy ones have 0.15 to 0.4 of it, and some lie between.", "The hybrid's gaps of these glasses can miss those of real films by about 2 eV either way. Silica's is 9.9 eV against a measured 8.9 (Afanas'ev and Stesmans, 2000).", "The quick quench leaves defects in some films, such as molecules of water, or silicon with under four anions."], "percent_of_stacks_with_a_gap": 100.0, "channel_gap_ev": 2.09, "values": {"electron_barrier_ev": 2.744, "hole_barrier_ev": 0.913, "insulator_gap_ev": 5.747, "density_g_cm3": 3.831, "optical_permittivity": 3.481}, "standard_errors_of_sampling": {"electron_barrier_ev": 0.123, "hole_barrier_ev": 0.127, "insulator_gap_ev": 0.127, "density_g_cm3": 0.045, "optical_permittivity": 0.037}, "standard_deviation_between_stacks_ev": 0.407, "with_the_glass_edges_from": {"r2scan": {"electron_barrier_ev": 1.822, "hole_barrier_ev": -0.159}, "hse06": {"electron_barrier_ev": 2.339, "hole_barrier_ev": 0.525}, "dielectric_dependent_pbe0_at_rest": {"electron_barrier_ev": 2.809, "hole_barrier_ev": 1.161}}, "partly_crystallised_but_counted_with_the_rest": {"stacks": "0 of 16", "cells_of_the_glass": "0 of 6"}, "estimate_for_four_sheets": {"how": "No such stack was calculated. Four free sheets' edges are placed by the potentials at their outermost sheet's atoms, in the monolayer's line-up. They are from a 6×6 k-mesh, which can widen the gap by about 0.1 eV.", "electron_barrier_ev": 2.779, "hole_barrier_ev": 1.294, "channel_gap_ev": 1.674}, "definitions": "The barrier for holes is the channel's valence edge less the insulator's, and that for electrons is the insulator's conduction edge less the channel's. By our own rule, the glass's valence edge passes over one filled level for every 20 anions, which in oxides usually puts it 0.2 to 0.7 eV under the highest, and with nitrogen can put it further. Its conduction edge passes over up to as many empty levels that are spread over fewer than ten atoms.", "run_times": ["r²SCAN and HSE06 on the channel in our DFT code, 2 runs (3 to 12 atoms): 22 to 28 s each on 16 vCPUs (AMD EPYC, Intel Xeon).", "melt, quench and vibrations of the glass with PET-MAD, 6 runs (105 atoms): 3,037 to 3,179 s each on 4 vCPUs (AMD EPYC).", "r²SCAN relaxation of the glass in our DFT code, 6 runs (105 atoms): 158 to 1,038 s each on 16 vCPUs (AMD EPYC, Intel Xeon).", "levels of the glass in our DFT code, once with HSE06 and twice with dielectric-dependent PBE0, 6 runs (105 atoms): 430 to 1,844 s each on 16 vCPUs (AMD EPYC, Intel Xeon).", "melt and quench of the film with PET-MAD, 16 runs (127 atoms): 1,414 to 2,764 s each on 4 vCPUs (AMD EPYC, Intel Xeon).", "relaxation of the sheet on the film with PET-MAD and D3, 16 runs (163 atoms): 468 to 763 s each on 4 vCPUs (AMD EPYC).", "r²SCAN+rVV10 relaxation of the stack in our DFT code, 16 runs (163 atoms): 71 to 188 s each on 16 vCPUs (AMD EPYC, Intel Xeon)."]}